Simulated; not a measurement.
{"formula": "BiI3", "space_group": "R-3", "property": "an insulator's quasiparticle gap, with spin–orbit coupling", "method": {"name": "G₀W₀ with spin–orbit coupling, starting from the crystal as relaxed in r²SCAN+rVV10", "program": "dft", "run_in": "G₀W₀ with spin–orbit coupling", "as_run": ["G₀W₀ from r²SCAN, by the DFT code, on the structure that r²SCAN+rVV10 relaxed in the DFT code, with the screening's full dependence on frequency and without phonons. Each band edge is then moved as spin–orbit coupling moves it in r²SCAN."], "by_quantity": ["band gap, least direct gap: G₀W₀ from r²SCAN, plus r²SCAN's shift by spin–orbit coupling"], "in_general": "One step of many-body perturbation theory corrects the band edges, usually r²SCAN's. With elements beyond Ni, each then moves as spin–orbit coupling moves it in r²SCAN. Excitons and phonons are left out. On 23 heavy-atom crystals it missed measured gaps by 0.2 eV on average and 0.9 at worst, mostly too wide. Beyond those, CsF's was 0.8 too narrow. Copper's filled d levels make gaps about 1 eV too narrow, probably partly because our basis is incomplete. The DFT code calculates the quasiparticle levels, and r²SCAN's with and without the coupling. Our own scripts extrapolate the first in plane waves and k-points, interpolate them onto the crystal's denser bands, and add the coupling's effect.", "caveats": ["No parameter was fitted to measurement, but r²SCAN is G₀W₀'s usual start here because it came nearest to measured gaps in tests, which may have included this crystal."]}, "notes": ["G₀W₀ from r²SCAN, by the DFT code, on the structure that r²SCAN+rVV10 relaxed in the DFT code, with the screening's full dependence on frequency and without phonons. Each band edge is then moved as spin–orbit coupling moves it in r²SCAN."], "caution": "Some of these results are doubtful; see the notes after them.", "structure": {"cell": {"a": 7.55, "c": 20.871}, "sites": [["Bi", "6c", 0, 0, 0.1666], ["I", "18f", 0.0033, 0.3353, 0.9198]], "relaxed_in": "r²SCAN+rVV10", "starting_structure": "a measured one from the Crystallography Open Database"}, "values": {"band_gap_by_G₀W₀_plus_r²SCAN's_shift_by_spin–orbit_coupling_in_eV": 2.34, "least_direct_gap_by_G₀W₀_plus_r²SCAN's_shift_by_spin–orbit_coupling_in_eV": 2.41, "excess_of_the_least_direct_gap_over_the_band_gap_by_G₀W₀_plus_r²SCAN's_shift_by_spin–orbit_coupling_in_eV": 0.07}, "notes_on_the_results": {"notes": ["Band gap in G₀W₀, with spin–orbit coupling: 2.34 eV, indirect, from the zone-boundary point k = (0, 0, 1.5) to a point near k = (0, 0, 0.5). The least direct gap is 2.41 eV, at a point near k = (0, 0, 1). Here k is in the reciprocal axes of the conventional cell. Without the coupling the band gap is 3.56 eV. The steps and the error that follow are of that gap.", "In r²SCAN without rVV10, G₀W₀'s two edge states lie 2.76 eV apart. With bare exact exchange in place of r²SCAN's exchange and correlation they would lie 8.2 eV apart, so screening takes back 4.7 eV. The quasiparticles' weights Z are 0.76 at the top and 0.79 at the bottom.", "Convergence: 16 k-points, with the screening and the empty bands cut off at 100 eV, give an unconverged 3.50 eV. Extrapolating the mesh, from 8 and 16 points, changes that by 0.00 eV. Extrapolating the basis, by runs with harder PAW files and cutoffs of up to 260 eV on a coarser mesh, and by a remainder that is fitted to higher cutoffs in small cells, changes it by +0.07 eV. An edge lies between the mesh's points, where the correction is interpolated. The numerical error is about ±0.06 eV, mostly from the basis."], "on_the_method": {"caveats": ["An edge lies between the mesh's points, where the correction is interpolated. The numerical error is about ±0.06 eV, mostly from the basis."], "uncertainty_of_the_calculation": {"band gap": "0.06 eV"}}}, "run_times": {"this_calculation": ["G₀W₀@r²SCAN quasiparticle energies with their ground state, 4 runs (8 atoms): from 7 s (1 k-point, 846 bands, 100 eV screening cutoff) to 23 s (2×2×2 k-mesh, 846 bands, 100 eV screening cutoff) on 4 vCPUs (AMD EPYC), summing to 61 s.", "G₀W₀@r²SCAN quasiparticle energies with their ground state, 2 runs (8 atoms): 10 s (16 k-points, 846 bands, 100 eV screening cutoff) and 40 s (1 k-point, 3,343 bands, 260 eV screening cutoff) on 16 vCPUs.", "r²SCAN+rVV10 single point with band energies, 2 runs (8 atoms, 3×3×3 k-mesh): 5 s (bands at 4 k-points) and 6 s (bands at 2 k-points) on 4 vCPUs (AMD EPYC).", "r²SCAN single point, 2 runs (8 atoms): 5 s (3×3×3 k-mesh) and 10 s (5×5×5 k-mesh) on 4 vCPUs (AMD EPYC).", "r²SCAN single point with band energies, 4 runs (8 atoms, 3×3×3 k-mesh): from 5 s (bands at 4 k-points) to 12 s (bands at 52 k-points) on 4 vCPUs (AMD EPYC), summing to 37 s.", "r²SCAN+SOC single point with band energies (8 atoms, 3×3×3 k-mesh, with a search for the band edges over many further k-points): 12 s on 16 vCPUs (AMD EPYC).", "Together these used 25 vCPU-minutes."]}}